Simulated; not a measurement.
{"formula": "Sc2AgAu", "space_group": "Fm-3m", "property": "Mössbauer parameters", "of": {"nucleus": "197Au"}, "method": {"name": "r²SCAN", "program": "dft", "known_error": "In our tests on ten salts, and no alloy, its splittings missed the measured ones by 0.4 mm/s on average, and by as much where they were small."}, "notes": ["The parameters are for atoms at rest. They are calculated with harder PAW data than usual. Velocities are for the γ ray of 77.3 keV.", "The line was fitted to shifts from −1.47 to +2.45 mm/s, so one outside that range may be further off.", "The values leave out spin–orbit coupling."], "values": {"sites": {"Au": {"isomer_shift_mm_per_s": null, "quadrupole_splitting_mm_per_s": 0}}}, "structure": {"cell": {"a": 6.789}, "sites": [["Sc", "8c", 0.25, 0.25, 0.25], ["Ag", "4a", 0, 0, 0], ["Au", "4b", 0.5, 0.5, 0.5]], "relaxed_in": "r²SCAN", "starting_structure": "a calculated one from the Open Quantum Materials Database"}, "ground_state": {"method": "r²SCAN", "program": "dft", "energy_above_hull_meV_per_atom": 14, "magnetic_order": "none"}, "notes_on_the_results": {"notes": ["At Au the isomer shift comes out as +5.63 mm/s.", "By Löwdin's projections, Au's d orbitals hold 9.58 electrons. These counts move charge from anions to cations, so they compare only between sites with like neighbours, and to about 0.03 electron.", "The isomer shift is against a source in Pt, from the density at the nucleus by a straight line that is fitted to the measured shifts of 12 sites. It misses those by nearly a fifth of their range, so the shift isn't given as a value.", "The remaining notes are on the crystal's structure and ground state.", "The crystal's relaxation began in space group Pmmn with 8 atoms in the primitive cell, and ended within 0.03 Å of the higher symmetry of space group Fm-3m."]}, "run_times": {"this_property": ["r²SCAN single point with electric field gradients, 2 runs (4 atoms, 800 eV cutoff): 34 s (17×17×17 k-mesh) and 51 s (23×23×23 k-mesh) on 4 vCPUs (Intel Xeon).", "r²SCAN single point (4 atoms, 14×14×14 k-mesh): 13 s on 4 vCPUs (Intel Xeon).", "Together these used 6.5 vCPU-minutes."]}}